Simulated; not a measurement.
{"series": "The ions of Rh(C2H4)₂₋ₙ(CO)ₙ, in the gas", "what_changes": "the number of C2H4 ligands that CO replaces, n", "about": "These values are gathered from the members' own records, and the series may have further members that aren't given here. A pair of members is compared in the methods that have both. The methods disagree on it if two put it in opposite orders, each by more than any stated margin, and it's otherwise too close to tell if one is within that margin. Signs are counted likewise. A percentage is null where the mean size is within the margin. Agreement between methods doesn't show that they're right.", "quantities": [{"quantity": "the vertical ionisation energy, in eV", "methods_and_checks": ["Single points in PySCF, in a triple-zeta basis with diffuse functions (quadruple zeta for CCSD(T)), on ωB97X-D3(BJ) structures, with a shared spin–orbit shift and, unless the value is vertical, zero-point energy. A member may never have been made. The check that follows covers only the members that are marked as within it. On 24 measured vertical ionisation energies of transition metals' compounds (d⁰ and d¹⁰ halides and oxides, metallocenes and two carbonyls), ωB97M-V is off by a mean of 0.22 eV (2.3%), which passes the limit of 5% that was set beforehand, as do its trends."], "members": [{"member": "Rh(C2H4)2", "ωB97M-V": 7.05, "PBE0-D3(BJ)": 7.01, "r²SCAN-D4": 7.02, "B2GP-PLYP-D3(BJ)": 7.23, "CCSD(T)": 7.11}, {"member": "Rh(C2H4)(CO)", "ωB97M-V": 8.03, "PBE0-D3(BJ)": 8.14, "r²SCAN-D4": 8.26, "B2GP-PLYP-D3(BJ)": 8.31, "CCSD(T)": 8.17}, {"member": "Rh(CO)2", "note": "In ωB97M-V, Rh(CO)2⁺ at the neutral's structure is a mixture of spins (⟨S²⟩ is 0.36, against 0.00 for a pure singlet), and no energy is corrected for that.", "ωB97M-V": 8.0, "PBE0-D3(BJ)": 8.22, "r²SCAN-D4": 8.35, "B2GP-PLYP-D3(BJ)": 8.44, "CCSD(T)": 8.19}], "agreement": {"margin": 0.05, "all methods": {"on_each_member's_sign": {"agree": 3, "disagree": 0}, "on_each_pair's_order": {"agree": 2, "disagree": 0, "too_close_to_tell": 1}}, "PBE0-D3(BJ) against ωB97M-V": {"on_each_member's_sign": {"agree": 3, "disagree": 0}, "on_each_pair's_order": {"agree": 2, "disagree": 0, "too_close_to_tell": 1}, "mean_difference": 0.0967, "mean_absolute_difference_as_percent_of_the_mean_size": 1.6, "mean_absolute_difference_in_changes_between_members_as_percent_of_their_mean_size": 26.5}, "r²SCAN-D4 against ωB97M-V": {"on_each_member's_sign": {"agree": 3, "disagree": 0}, "on_each_pair's_order": {"agree": 2, "disagree": 0, "too_close_to_tell": 1}, "mean_difference": 0.183, "mean_absolute_difference_as_percent_of_the_mean_size": 2.6, "mean_absolute_difference_in_changes_between_members_as_percent_of_their_mean_size": 38.8}, "B2GP-PLYP-D3(BJ) against ωB97M-V": {"on_each_member's_sign": {"agree": 3, "disagree": 0}, "on_each_pair's_order": {"agree": 2, "disagree": 0, "too_close_to_tell": 1}, "mean_difference": 0.3, "mean_absolute_difference_as_percent_of_the_mean_size": 3.9, "mean_absolute_difference_in_changes_between_members_as_percent_of_their_mean_size": 26.5}, "CCSD(T) against ωB97M-V": {"on_each_member's_sign": {"agree": 3, "disagree": 0}, "on_each_pair's_order": {"agree": 2, "disagree": 0, "too_close_to_tell": 1}, "mean_difference": 0.13, "mean_absolute_difference_as_percent_of_the_mean_size": 1.7, "mean_absolute_difference_in_changes_between_members_as_percent_of_their_mean_size": 13.3}}}, {"quantity": "the adiabatic ionisation energy, in eV", "methods_and_checks": ["Single points in PySCF, in a triple-zeta basis with diffuse functions (quadruple zeta for CCSD(T)), on ωB97X-D3(BJ) structures, with a shared spin–orbit shift and, unless the value is vertical, zero-point energy. A member may never have been made. Each ion has the lowest form that any start reached. Other isomers weren't searched for, and may lie lower. The check that follows covers only the members that are marked as within it. On 23 measured adiabatic ionisation energies of transition metals' compounds (small oxides, carbonyls, Cp compounds and three monofluorides), ωB97M-V is off by a mean of 0.22 eV (2.9%), which passes the limit of 5% that was set beforehand, as do its trends."], "members": [{"member": "Rh(C2H4)2", "note": "The methods disagree on the spin of Rh(C2H4)2⁺: the triplet is lower in ωB97M-V, by up to 0.07 eV. The relaxed Rh(C2H4)2⁺ is taken as the singlet in every method.", "ωB97M-V": 6.96, "PBE0-D3(BJ)": 6.88, "r²SCAN-D4": 6.79, "B2GP-PLYP-D3(BJ)": 6.85, "CCSD(T)": 6.77}, {"member": "Rh(C2H4)(CO)", "note": "The triplet of Rh(C2H4)(CO)⁺ lies too close to its singlet to be sure of its spin.", "ωB97M-V": 7.25, "PBE0-D3(BJ)": 7.3, "r²SCAN-D4": 7.3, "B2GP-PLYP-D3(BJ)": 7.31, "CCSD(T)": 7.2}, {"member": "Rh(CO)2", "note": "The methods disagree on the spin of Rh(CO)2⁺: the triplet is lower in ωB97M-V, by up to 0.08 eV. The relaxed Rh(CO)2⁺ is taken as the singlet in every method.", "ωB97M-V": 7.66, "PBE0-D3(BJ)": 7.86, "r²SCAN-D4": 8.0, "B2GP-PLYP-D3(BJ)": 7.98, "CCSD(T)": 7.78}], "agreement": {"margin": 0.05, "all methods": {"on_each_member's_sign": {"agree": 3, "disagree": 0}, "on_each_pair's_order": {"agree": 3, "disagree": 0}}, "PBE0-D3(BJ) against ωB97M-V": {"on_each_member's_sign": {"agree": 3, "disagree": 0}, "on_each_pair's_order": {"agree": 3, "disagree": 0}, "mean_difference": 0.0567, "mean_absolute_difference_as_percent_of_the_mean_size": 1.5, "mean_absolute_difference_in_changes_between_members_as_percent_of_their_mean_size": 40.0}, "r²SCAN-D4 against ωB97M-V": {"on_each_member's_sign": {"agree": 3, "disagree": 0}, "on_each_pair's_order": {"agree": 3, "disagree": 0}, "mean_difference": 0.0733, "mean_absolute_difference_as_percent_of_the_mean_size": 2.6, "mean_absolute_difference_in_changes_between_members_as_percent_of_their_mean_size": 72.9}, "B2GP-PLYP-D3(BJ) against ωB97M-V": {"on_each_member's_sign": {"agree": 3, "disagree": 0}, "on_each_pair's_order": {"agree": 3, "disagree": 0}, "mean_difference": 0.09, "mean_absolute_difference_as_percent_of_the_mean_size": 2.2, "mean_absolute_difference_in_changes_between_members_as_percent_of_their_mean_size": 61.4}, "CCSD(T) against ωB97M-V": {"on_each_member's_sign": {"agree": 3, "disagree": 0}, "on_each_pair's_order": {"agree": 3, "disagree": 0}, "mean_difference": -0.04, "mean_absolute_difference_as_percent_of_the_mean_size": 1.6, "mean_absolute_difference_in_changes_between_members_as_percent_of_their_mean_size": 44.3}}}, {"quantity": "the adiabatic electron affinity, in eV", "methods_and_checks": ["Single points in PySCF, in a triple-zeta basis with diffuse functions (quadruple zeta for CCSD(T)), on ωB97X-D3(BJ) structures, with a shared spin–orbit shift and, unless the value is vertical, zero-point energy. A member may never have been made. Each ion has the lowest form that any start reached. Other isomers weren't searched for, and may lie lower. The check that follows covers only the members that are marked as within it. On 36 measured adiabatic electron affinities of transition metals' compounds (mostly oxides and carbonyls, with only two halides), ωB97M-V is off by a mean of 0.20 eV (9.8%), which passes the limit of 12% that was set beforehand, as do its trends."], "members": [{"member": "Rh(C2H4)2", "note": "ωB97M-V is 0.38 eV from CCSD(T) for this value, so the main value is unsure. In B2GP-PLYP-D3(BJ) the vertical affinity is above the adiabatic one, by up to 0.15 eV in electronic energy, which a method's own lowest structures and states couldn't give. These are single points on ωB97X-D3(BJ)'s, so at least one of the two values is poor there.", "ωB97M-V": 0.9, "PBE0-D3(BJ)": 0.99, "r²SCAN-D4": 1.16, "B2GP-PLYP-D3(BJ)": 1.31, "CCSD(T)": 1.28}, {"member": "Rh(C2H4)(CO)", "note": "ωB97M-V is 0.42 eV from CCSD(T) for this value, so the main value is unsure.", "ωB97M-V": 1.37, "PBE0-D3(BJ)": 1.51, "r²SCAN-D4": 1.7, "B2GP-PLYP-D3(BJ)": 2.0, "CCSD(T)": 1.79}, {"member": "Rh(CO)2", "note": "ωB97M-V is 0.41 eV from CCSD(T) for this value, so the main value is unsure.", "ωB97M-V": 1.82, "PBE0-D3(BJ)": 2.01, "r²SCAN-D4": 2.23, "B2GP-PLYP-D3(BJ)": 2.53, "CCSD(T)": 2.23}], "agreement": {"margin": 0.05, "all methods": {"on_each_member's_sign": {"agree": 3, "disagree": 0}, "on_each_pair's_order": {"agree": 3, "disagree": 0}}, "PBE0-D3(BJ) against ωB97M-V": {"on_each_member's_sign": {"agree": 3, "disagree": 0}, "on_each_pair's_order": {"agree": 3, "disagree": 0}, "mean_difference": 0.14, "mean_absolute_difference_as_percent_of_the_mean_size": 10.3, "mean_absolute_difference_in_changes_between_members_as_percent_of_their_mean_size": 10.9}, "r²SCAN-D4 against ωB97M-V": {"on_each_member's_sign": {"agree": 3, "disagree": 0}, "on_each_pair's_order": {"agree": 3, "disagree": 0}, "mean_difference": 0.333, "mean_absolute_difference_as_percent_of_the_mean_size": 24.4, "mean_absolute_difference_in_changes_between_members_as_percent_of_their_mean_size": 16.3}, "B2GP-PLYP-D3(BJ) against ωB97M-V": {"on_each_member's_sign": {"agree": 3, "disagree": 0}, "on_each_pair's_order": {"agree": 3, "disagree": 0}, "mean_difference": 0.583, "mean_absolute_difference_as_percent_of_the_mean_size": 42.8, "mean_absolute_difference_in_changes_between_members_as_percent_of_their_mean_size": 32.6}, "CCSD(T) against ωB97M-V": {"on_each_member's_sign": {"agree": 3, "disagree": 0}, "on_each_pair's_order": {"agree": 3, "disagree": 0}, "mean_difference": 0.403, "mean_absolute_difference_as_percent_of_the_mean_size": 29.6, "mean_absolute_difference_in_changes_between_members_as_percent_of_their_mean_size": 4.3}}}, {"quantity": "the peak of the total cross section for ionisation by electrons, in Å²", "methods_and_checks": ["The binary-encounter-Bethe (BEB) model, on PySCF's Hartree–Fock orbitals with its threshold moved to DFT's ionisation energy, or on G₀W₀'s levels from ωB97X-D3(BJ). Both have core potentials beyond Ne. On 1 measured peak cross section of a transition metal's compound, BEB on Hartree–Fock's levels is off by 0.30 Å² (2.0%), but that is too few to judge."], "members": [{"member": "Rh(C2H4)2", "BEB on Hartree–Fock's levels": 17.4, "BEB on G₀W₀'s levels": 20.4}, {"member": "Rh(C2H4)(CO)", "BEB on Hartree–Fock's levels": 13.8, "BEB on G₀W₀'s levels": 16.3}, {"member": "Rh(CO)2", "BEB on Hartree–Fock's levels": 11.1, "BEB on G₀W₀'s levels": 13.1}], "agreement": {"BEB on G₀W₀'s levels against BEB on Hartree–Fock's levels": {"on_each_member's_sign": {"agree": 3, "disagree": 0}, "on_each_pair's_order": {"agree": 3, "disagree": 0}, "mean_difference": 2.5, "mean_absolute_difference_as_percent_of_the_mean_size": 17.7, "mean_absolute_difference_in_changes_between_members_as_percent_of_their_mean_size": 15.9}}}, {"quantity": "the mean static electronic polarisability, in Å³", "methods_and_checks": ["ωB97M-V without its VV10 term, in PySCF, with all electrons in x2c-TZVPPall and diffuse functions. The polarisability is the electronic part alone, from the dipole in small static fields. The check that follows covers only the members that are marked as within it. On 16 measured polarisabilities (of hydrides, halides, three metallocenes and OsO4), ωB97M-V is off by a mean of 0.31 Å³ (3.6%), which passes the limit of 6% that was set beforehand, as do its trends."], "members": [{"member": "Rh(C2H4)2", "ωB97M-V": 13.2}, {"member": "Rh(C2H4)(CO)", "ωB97M-V": 11.7}, {"member": "Rh(CO)2", "ωB97M-V": 9.92}]}]}